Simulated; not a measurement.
{"formula": "MgNi2Al", "space_group": "Fm-3m", "property": "relaxed structure and formation energy", "method": {"name": "r²SCAN", "program": "dft", "known_error": "On alloys and other crystals with few anions or none in our tests, it missed measured formation enthalpies by 0.05 eV per atom and volumes by 1.5% on average. Its competing phases and elements may have used any of our builds. Put on one zero, their energies agreed within 0.13 meV per atom in nine of ten, but about one magnetic run in fifty ended in another state."}, "notes": ["A learned potential took the relaxation's first steps, and DFT finished it. No distortion of lower symmetry was looked for, except any that an order of spins or orbitals brings, so the crystal may be unstable against one.", "The hull is built from a list of measured and predicted phases of these elements, in the same method. Most of those were relaxed by a learned potential and then loosely by DFT, which in a few left the potential's cell as it was.", "In our tests the cohesive energies of 22 transition metals missed by 0.4 eV per atom on average, and a compound carries its elements' errors in proportion.", "The states at the Fermi level are averaged over about 0.1 eV.", "The formation energy is relative to hcp Mg, ferromagnetic fcc Ni and fcc Al.", "The relaxed crystal is itself among the listed phases, one from the Materials Project."], "structure": {"cell": {"a": 5.855}, "sites": [["Mg", "4a", 0, 0, 0], ["Ni", "8c", 0.25, 0.25, 0.25], ["Al", "4b", 0.5, 0.5, 0.5]], "relaxed_in": "r²SCAN", "before_relaxation": {"source": "a calculated one from the Alexandria database", "space_group": "Fm-3m", "cell": {"a": 5.914}, "sites": [["Mg", "4a", 0, 0, 0], ["Ni", "8c", 0.25, 0.25, 0.25], ["Al", "4b", 0.5, 0.5, 0.5]]}}, "values": {"formation_energy_eV_per_atom": -0.395, "energy_above_hull_meV_per_atom": 33, "cohesive_energy_eV_per_atom": 4.05, "band_gap_eV": 0.0, "states_at_fermi_level_per_eV_per_atom": 0.54, "unenhanced_sommerfeld_coefficient_mJ_per_K2_per_mol_of_atoms": 1.26, "density_g_per_cm3": 5.58, "volume_Å3_per_atom": 12.54, "magnetic_order": "none", "dimensions_of_bonding": 3, "is_polar": false, "nearest_neighbours_Å": {"Mg–Ni": 2.54, "Ni–Al": 2.54}, "neighbours": {"Mg": "8 Ni at 2.54 Å and 6 Al at 2.93 Å", "Ni": "4 Mg at 2.54 Å, 4 Al at 2.54 Å and 6 Ni at 2.93 Å", "Al": "8 Ni at 2.54 Å and 6 Mg at 2.93 Å"}, "lowest_mixture_of_other_formulas": [{"formula": "Mg2Ni3Al", "space_group": "P6_3/mmc", "share_of_atoms": 0.75, "formation_energy_eV_per_atom": -0.345, "structure_is_from": "OQMD"}, {"formula": "NiAl", "space_group": "Pm-3m", "share_of_atoms": 0.25, "formation_energy_eV_per_atom": -0.676, "structure_is_from": "the Materials Project"}], "energy_above_that_mixture_meV_per_atom": 33}, "notes_on_the_results": {"notes": ["Another structure of this formula, one from Alexandria in space group P4/mmm, lies 18 meV per atom below the crystal. That structure has a formation energy of −0.413 eV per atom and 12.7 Å³ per atom, and is listed with 4 atoms in its primitive cell. On its own mesh of k-points, that structure's gap is zero in r²SCAN.", "No lower state came from starting with parallel or opposed spins. The first, coarse run had moments, which died in the relaxation."]}, "run_times": {"relaxation_and_ground_state": ["The learned potential PET-OMat, first guess at the structure, which DFT may not use (4 atoms): 6 s on 4 vCPUs (Intel Xeon).", "r²SCAN single point, 11 runs: from 5 s (4 atoms, 9×9×9 k-mesh, spin-polarised, light settings) to 14 s (8 atoms, 432 k-points, spin-polarised, light settings) on 4 vCPUs (Intel Xeon), summing to 86 s.", "r²SCAN relaxation, 3 runs (4 atoms): from 8 s (9×9×9 k-mesh, spin-polarised, 5 steps) to 10 s (16×16×16 k-mesh, 4 steps) on 4 vCPUs (Intel Xeon), summing to 27 s.", "r²SCAN single point with band energies (4 atoms, 1,024 k-points, bands at 145 k-points): 8 s on 4 vCPUs (Intel Xeon).", "Together these used 8.5 vCPU-minutes."]}}